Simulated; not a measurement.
{"series": "A molecule breaks one of a surface atom's bonds (the etchant: HCl; the proton's relay: none; the surface: Si₀.₅Ge₀.₅(100)-(2×1), with one Cl on each dimer atom; the site: 6; the atom's end groups at first: Cl; the kind of bond: one to the solid; the earlier steps' gas: HCl)", "what_changes": "the number of earlier steps on that atom, and where an atom has unlike bonds the one that breaks", "about": "These values are gathered from the members' own records, and the series may have further members that aren't given here. A pair of members is compared in the methods that have both. The methods disagree on it if two put it in opposite orders, each by more than any stated margin, and it's otherwise too close to tell if one is within that margin. Signs are counted likewise. A percentage is null where the mean size is within the margin. Agreement between methods doesn't show that they're right.", "quantities": [{"quantity": "the barrier from the lowest earlier minimum on the surface to the saddle, in eV", "methods_and_checks": [{"for": ["0, (*GeCl)(*Si)₂SiCl, bond to *GeCl (a dimer bond)", "0, (*GeCl)(*Si)₂SiCl, bond to *Si (a back bond)", "1, (*Si)₂SiCl₂, bond to *Si (a back bond)"], "about": "Plane-wave PAW DFT on slabs in VASP 6.6.1, with no zero-point terms. A learned potential proposed the structures, r²SCAN+rVV10 converged them, and any other method is a single point on those. Where 17 saddles from the same search were set against experiments, mostly for small molecules on silicon and metals, r²SCAN+rVV10's energy from the gas was off by 0.38 eV on average (70% of their mean size), and too low in 16. Against seven measured activation energies of eliminations from silanes, halodisilanes and germanes in the gas, r²SCAN+rVV10 with zero-point terms was off by 0.18 eV on average (8%), and missed our mark on the changes between like reactions (0.28 eV off, or about 100% of their mean size). On those molecules ωB97M-V (7%) and CCSD(T) (5%) met our marks. The highest step of one atom's removal didn't predict the measured activation energies of eight whole etches of Si and SiO₂, and missed our mark. Three of those, all by halogens or their atoms, had a stage for which no path to a stable product was found, and the other five were off by 0.8 eV on average (about 80%). These checks, and any counts of repeated searches, are from calculations in our DFT code, another code. The quickest 26 of 28 steps that were searched afresh in both codes had the same sort of outcome, though in one a search found only a part of the path. Their r²SCAN+rVV10 barriers and other energies differed by a mean 0.018 eV (under 2%), and by at most 0.05 eV but for two reaction energies (0.13 and 0.28 eV), whose searches probably found different products. The other 2 weren't compared. RPBE has no dispersion term, so can put a state that dispersion binds, as it does a large adsorbed molecule, far too high. The methods' agreement is therefore also counted without it. A value “on a cluster” is a hybrid's on the slab, corrected to the named method on a cluster that is cut from it, and so isn't independent of that hybrid's."}, {"for": ["2, (*Si)SiCl₃, bond to *Si (a back bond)"], "about": "Plane-wave PAW DFT on slabs in VASP 6.6.1, with no zero-point terms. A learned potential proposed the structures, r²SCAN+rVV10 converged them, and any other method is a single point on those. Where 17 saddles from the same search were set against experiments, mostly for small molecules on silicon and metals, r²SCAN+rVV10's energy from the gas was off by 0.38 eV on average (70% of their mean size), and too low in 16. Against seven measured activation energies of eliminations from silanes, halodisilanes and germanes in the gas, r²SCAN+rVV10 with zero-point terms was off by 0.18 eV on average (8%), and missed our mark on the changes between like reactions (0.28 eV off, or about 100% of their mean size). On those molecules ωB97M-V (7%) and CCSD(T) (5%) met our marks. The highest step of one atom's removal didn't predict the measured activation energies of eight whole etches of Si and SiO₂, and missed our mark. Three of those, all by halogens or their atoms, had a stage for which no path to a stable product was found, and the other five were off by 0.8 eV on average (about 80%). These checks, and any counts of repeated searches, are from calculations in our DFT code, another code. The quickest 26 of 28 steps that were searched afresh in both codes had the same sort of outcome, though in one a search found only a part of the path. Their r²SCAN+rVV10 barriers and other energies differed by a mean 0.018 eV (under 2%), and by at most 0.05 eV but for two reaction energies (0.13 and 0.28 eV), whose searches probably found different products. The other 2 weren't compared. RPBE has no dispersion term, so can put a state that dispersion binds, as it does a large adsorbed molecule, far too high. The methods' agreement is therefore also counted without it."}], "members": [{"member": "0, (*GeCl)(*Si)₂SiCl, bond to *GeCl (a dimer bond)", "note": "Its own record lists a doubt.", "r²SCAN+rVV10": 1.69, "HSE06-D3(BJ)": 1.76, "rev-vdW-DF2": 1.54, "RPBE": 2.21, "ωB97M-V on a cluster": 1.89}, {"member": "0, (*GeCl)(*Si)₂SiCl, bond to *Si (a back bond)", "note": "Its own record lists a doubt.", "r²SCAN+rVV10": 1.63, "HSE06-D3(BJ)": 1.71, "rev-vdW-DF2": 1.47, "RPBE": 2.18, "ωB97M-V on a cluster": 1.82}, {"member": "1, (*Si)₂SiCl₂, bond to *Si (a back bond)", "note": "Other bonds changed too, so its value isn't this step's. Its layer is crowded, and the value includes that strain or its relief."}, {"member": "2, (*Si)SiCl₃, bond to *Si (a back bond)", "note": "Its own record lists a doubt. Earlier steps left its group in a pit, and the value includes the relief of any strain there. Its layer is crowded, and the value includes that strain or its relief. A proton is held on the way by the surface's own Cl, so the surface helps this path as a base or a relay would. At its highest saddle the proton has gone to a neighbouring Ge's Cl, which becomes a loosely bound HCl, and delivers it after the bond has parted. ", "r²SCAN+rVV10": 1.66, "HSE06-D3(BJ)": 1.71, "rev-vdW-DF2": 1.39, "RPBE": 1.76}], "agreement": {"margin": 0.03, "all methods but RPBE and ωB97M-V on a cluster": {"on_each_member's_sign": {"agree": 3, "disagree": 0}, "on_each_pair's_order": {"agree": 1, "disagree": 0, "too_close_to_tell": 2}}, "all methods": {"on_each_member's_sign": {"agree": 3, "disagree": 0}, "on_each_pair's_order": {"agree": 0, "disagree": 0, "too_close_to_tell": 3}}, "HSE06-D3(BJ) against r²SCAN+rVV10": {"on_each_member's_sign": {"agree": 3, "disagree": 0}, "on_each_pair's_order": {"agree": 1, "disagree": 0, "too_close_to_tell": 2}, "mean_difference": 0.0667, "mean_absolute_difference_as_percent_of_the_mean_size": 4.0, "mean_absolute_difference_in_changes_between_members_as_percent_of_their_mean_size": 50.0}, "rev-vdW-DF2 against r²SCAN+rVV10": {"on_each_member's_sign": {"agree": 3, "disagree": 0}, "on_each_pair's_order": {"agree": 1, "disagree": 0, "too_close_to_tell": 2}, "mean_difference": -0.193, "mean_absolute_difference_as_percent_of_the_mean_size": 11.6, "mean_absolute_difference_in_changes_between_members_as_percent_of_their_mean_size": 200.0}, "RPBE against r²SCAN+rVV10": {"on_each_member's_sign": {"agree": 3, "disagree": 0}, "on_each_pair's_order": {"agree": 0, "disagree": 0, "too_close_to_tell": 3}, "mean_difference": 0.39, "mean_absolute_difference_as_percent_of_the_mean_size": 23.5, "mean_absolute_difference_in_changes_between_members_as_percent_of_their_mean_size": 750.0}, "ωB97M-V on a cluster against r²SCAN+rVV10": {"on_each_member's_sign": {"agree": 2, "disagree": 0}, "on_each_pair's_order": {"agree": 1, "disagree": 0}, "mean_difference": 0.195, "mean_absolute_difference_as_percent_of_the_mean_size": 11.7, "mean_absolute_difference_in_changes_between_members_as_percent_of_their_mean_size": 16.7}}}, {"quantity": "the largest rise on the whole way from the reactants to the products, any desorption included, in eV", "methods_and_checks": [{"for": ["0, (*GeCl)(*Si)₂SiCl, bond to *GeCl (a dimer bond)", "0, (*GeCl)(*Si)₂SiCl, bond to *Si (a back bond)", "1, (*Si)₂SiCl₂, bond to *Si (a back bond)"], "about": "Plane-wave PAW DFT on slabs in VASP 6.6.1, with no zero-point terms. A learned potential proposed the structures, r²SCAN+rVV10 converged them, and any other method is a single point on those. Where 17 saddles from the same search were set against experiments, mostly for small molecules on silicon and metals, r²SCAN+rVV10's energy from the gas was off by 0.38 eV on average (70% of their mean size), and too low in 16. Against seven measured activation energies of eliminations from silanes, halodisilanes and germanes in the gas, r²SCAN+rVV10 with zero-point terms was off by 0.18 eV on average (8%), and missed our mark on the changes between like reactions (0.28 eV off, or about 100% of their mean size). On those molecules ωB97M-V (7%) and CCSD(T) (5%) met our marks. The highest step of one atom's removal didn't predict the measured activation energies of eight whole etches of Si and SiO₂, and missed our mark. Three of those, all by halogens or their atoms, had a stage for which no path to a stable product was found, and the other five were off by 0.8 eV on average (about 80%). These checks, and any counts of repeated searches, are from calculations in our DFT code, another code. The quickest 26 of 28 steps that were searched afresh in both codes had the same sort of outcome, though in one a search found only a part of the path. Their r²SCAN+rVV10 barriers and other energies differed by a mean 0.018 eV (under 2%), and by at most 0.05 eV but for two reaction energies (0.13 and 0.28 eV), whose searches probably found different products. The other 2 weren't compared. RPBE has no dispersion term, so can put a state that dispersion binds, as it does a large adsorbed molecule, far too high. The methods' agreement is therefore also counted without it. A value “on a cluster” is a hybrid's on the slab, corrected to the named method on a cluster that is cut from it, and so isn't independent of that hybrid's."}, {"for": ["2, (*Si)SiCl₃, bond to *Si (a back bond)"], "about": "Plane-wave PAW DFT on slabs in VASP 6.6.1, with no zero-point terms. A learned potential proposed the structures, r²SCAN+rVV10 converged them, and any other method is a single point on those. Where 17 saddles from the same search were set against experiments, mostly for small molecules on silicon and metals, r²SCAN+rVV10's energy from the gas was off by 0.38 eV on average (70% of their mean size), and too low in 16. Against seven measured activation energies of eliminations from silanes, halodisilanes and germanes in the gas, r²SCAN+rVV10 with zero-point terms was off by 0.18 eV on average (8%), and missed our mark on the changes between like reactions (0.28 eV off, or about 100% of their mean size). On those molecules ωB97M-V (7%) and CCSD(T) (5%) met our marks. The highest step of one atom's removal didn't predict the measured activation energies of eight whole etches of Si and SiO₂, and missed our mark. Three of those, all by halogens or their atoms, had a stage for which no path to a stable product was found, and the other five were off by 0.8 eV on average (about 80%). These checks, and any counts of repeated searches, are from calculations in our DFT code, another code. The quickest 26 of 28 steps that were searched afresh in both codes had the same sort of outcome, though in one a search found only a part of the path. Their r²SCAN+rVV10 barriers and other energies differed by a mean 0.018 eV (under 2%), and by at most 0.05 eV but for two reaction energies (0.13 and 0.28 eV), whose searches probably found different products. The other 2 weren't compared. RPBE has no dispersion term, so can put a state that dispersion binds, as it does a large adsorbed molecule, far too high. The methods' agreement is therefore also counted without it."}], "members": [{"member": "0, (*GeCl)(*Si)₂SiCl, bond to *GeCl (a dimer bond)", "note": "Its own record lists a doubt.", "r²SCAN+rVV10": 1.69, "HSE06-D3(BJ)": 1.76, "rev-vdW-DF2": 1.54, "RPBE": 2.25, "ωB97M-V on a cluster": 1.89}, {"member": "0, (*GeCl)(*Si)₂SiCl, bond to *Si (a back bond)", "note": "Its own record lists a doubt.", "r²SCAN+rVV10": 1.63, "HSE06-D3(BJ)": 1.71, "rev-vdW-DF2": 1.47, "RPBE": 2.25, "ωB97M-V on a cluster": 1.82}, {"member": "1, (*Si)₂SiCl₂, bond to *Si (a back bond)", "note": "Other bonds changed too, so its value isn't this step's. Its layer is crowded, and the value includes that strain or its relief."}, {"member": "2, (*Si)SiCl₃, bond to *Si (a back bond)", "note": "Its own record lists a doubt. Earlier steps left its group in a pit, and the value includes the relief of any strain there. Its layer is crowded, and the value includes that strain or its relief. A proton is held on the way by the surface's own Cl, so the surface helps this path as a base or a relay would. At its highest saddle the proton has gone to a neighbouring Ge's Cl, which becomes a loosely bound HCl, and delivers it after the bond has parted. ", "r²SCAN+rVV10": 1.66, "HSE06-D3(BJ)": 1.71, "rev-vdW-DF2": 1.39, "RPBE": 1.8}], "agreement": {"margin": 0.03, "all methods but RPBE and ωB97M-V on a cluster": {"on_each_member's_sign": {"agree": 3, "disagree": 0}, "on_each_pair's_order": {"agree": 1, "disagree": 0, "too_close_to_tell": 2}}, "all methods": {"on_each_member's_sign": {"agree": 3, "disagree": 0}, "on_each_pair's_order": {"agree": 0, "disagree": 0, "too_close_to_tell": 3}}, "HSE06-D3(BJ) against r²SCAN+rVV10": {"on_each_member's_sign": {"agree": 3, "disagree": 0}, "on_each_pair's_order": {"agree": 1, "disagree": 0, "too_close_to_tell": 2}, "mean_difference": 0.0667, "mean_absolute_difference_as_percent_of_the_mean_size": 4.0, "mean_absolute_difference_in_changes_between_members_as_percent_of_their_mean_size": 50.0}, "rev-vdW-DF2 against r²SCAN+rVV10": {"on_each_member's_sign": {"agree": 3, "disagree": 0}, "on_each_pair's_order": {"agree": 1, "disagree": 0, "too_close_to_tell": 2}, "mean_difference": -0.193, "mean_absolute_difference_as_percent_of_the_mean_size": 11.6, "mean_absolute_difference_in_changes_between_members_as_percent_of_their_mean_size": 200.0}, "RPBE against r²SCAN+rVV10": {"on_each_member's_sign": {"agree": 3, "disagree": 0}, "on_each_pair's_order": {"agree": 0, "disagree": 0, "too_close_to_tell": 3}, "mean_difference": 0.44, "mean_absolute_difference_as_percent_of_the_mean_size": 26.5, "mean_absolute_difference_in_changes_between_members_as_percent_of_their_mean_size": 800.0}, "ωB97M-V on a cluster against r²SCAN+rVV10": {"on_each_member's_sign": {"agree": 2, "disagree": 0}, "on_each_pair's_order": {"agree": 1, "disagree": 0}, "mean_difference": 0.195, "mean_absolute_difference_as_percent_of_the_mean_size": 11.7, "mean_absolute_difference_in_changes_between_members_as_percent_of_their_mean_size": 16.7}}}, {"quantity": "the saddle's energy from the gas, in eV", "methods_and_checks": [{"for": ["0, (*GeCl)(*Si)₂SiCl, bond to *GeCl (a dimer bond)", "0, (*GeCl)(*Si)₂SiCl, bond to *Si (a back bond)", "1, (*Si)₂SiCl₂, bond to *Si (a back bond)"], "about": "Plane-wave PAW DFT on slabs in VASP 6.6.1, with no zero-point terms. A learned potential proposed the structures, r²SCAN+rVV10 converged them, and any other method is a single point on those. Where 17 saddles from the same search were set against experiments, mostly for small molecules on silicon and metals, r²SCAN+rVV10's energy from the gas was off by 0.38 eV on average (70% of their mean size), and too low in 16. Against seven measured activation energies of eliminations from silanes, halodisilanes and germanes in the gas, r²SCAN+rVV10 with zero-point terms was off by 0.18 eV on average (8%), and missed our mark on the changes between like reactions (0.28 eV off, or about 100% of their mean size). On those molecules ωB97M-V (7%) and CCSD(T) (5%) met our marks. The highest step of one atom's removal didn't predict the measured activation energies of eight whole etches of Si and SiO₂, and missed our mark. Three of those, all by halogens or their atoms, had a stage for which no path to a stable product was found, and the other five were off by 0.8 eV on average (about 80%). These checks, and any counts of repeated searches, are from calculations in our DFT code, another code. The quickest 26 of 28 steps that were searched afresh in both codes had the same sort of outcome, though in one a search found only a part of the path. Their r²SCAN+rVV10 barriers and other energies differed by a mean 0.018 eV (under 2%), and by at most 0.05 eV but for two reaction energies (0.13 and 0.28 eV), whose searches probably found different products. The other 2 weren't compared. RPBE has no dispersion term, so can put a state that dispersion binds, as it does a large adsorbed molecule, far too high. The methods' agreement is therefore also counted without it. A value “on a cluster” is a hybrid's on the slab, corrected to the named method on a cluster that is cut from it, and so isn't independent of that hybrid's."}, {"for": ["2, (*Si)SiCl₃, bond to *Si (a back bond)"], "about": "Plane-wave PAW DFT on slabs in VASP 6.6.1, with no zero-point terms. A learned potential proposed the structures, r²SCAN+rVV10 converged them, and any other method is a single point on those. Where 17 saddles from the same search were set against experiments, mostly for small molecules on silicon and metals, r²SCAN+rVV10's energy from the gas was off by 0.38 eV on average (70% of their mean size), and too low in 16. Against seven measured activation energies of eliminations from silanes, halodisilanes and germanes in the gas, r²SCAN+rVV10 with zero-point terms was off by 0.18 eV on average (8%), and missed our mark on the changes between like reactions (0.28 eV off, or about 100% of their mean size). On those molecules ωB97M-V (7%) and CCSD(T) (5%) met our marks. The highest step of one atom's removal didn't predict the measured activation energies of eight whole etches of Si and SiO₂, and missed our mark. Three of those, all by halogens or their atoms, had a stage for which no path to a stable product was found, and the other five were off by 0.8 eV on average (about 80%). These checks, and any counts of repeated searches, are from calculations in our DFT code, another code. The quickest 26 of 28 steps that were searched afresh in both codes had the same sort of outcome, though in one a search found only a part of the path. Their r²SCAN+rVV10 barriers and other energies differed by a mean 0.018 eV (under 2%), and by at most 0.05 eV but for two reaction energies (0.13 and 0.28 eV), whose searches probably found different products. The other 2 weren't compared. RPBE has no dispersion term, so can put a state that dispersion binds, as it does a large adsorbed molecule, far too high. The methods' agreement is therefore also counted without it."}], "members": [{"member": "0, (*GeCl)(*Si)₂SiCl, bond to *GeCl (a dimer bond)", "note": "Its own record lists a doubt.", "r²SCAN+rVV10": 1.52, "HSE06-D3(BJ)": 1.58, "rev-vdW-DF2": 1.38, "RPBE": 2.25, "ωB97M-V on a cluster": 1.73}, {"member": "0, (*GeCl)(*Si)₂SiCl, bond to *Si (a back bond)", "note": "Its own record lists a doubt.", "r²SCAN+rVV10": 1.46, "HSE06-D3(BJ)": 1.54, "rev-vdW-DF2": 1.32, "RPBE": 2.25, "ωB97M-V on a cluster": 1.66}, {"member": "1, (*Si)₂SiCl₂, bond to *Si (a back bond)", "note": "Other bonds changed too, so its value isn't this step's. Its layer is crowded, and the value includes that strain or its relief."}, {"member": "2, (*Si)SiCl₃, bond to *Si (a back bond)", "note": "Its own record lists a doubt. Earlier steps left its group in a pit, and the value includes the relief of any strain there. Its layer is crowded, and the value includes that strain or its relief. A proton is held on the way by the surface's own Cl, so the surface helps this path as a base or a relay would. At its highest saddle the proton has gone to a neighbouring Ge's Cl, which becomes a loosely bound HCl, and delivers it after the bond has parted. ", "r²SCAN+rVV10": 1.5, "HSE06-D3(BJ)": 1.55, "rev-vdW-DF2": 1.25, "RPBE": 1.8}], "agreement": {"margin": 0.03, "all methods but RPBE and ωB97M-V on a cluster": {"on_each_member's_sign": {"agree": 3, "disagree": 0}, "on_each_pair's_order": {"agree": 1, "disagree": 1, "too_close_to_tell": 1}}, "all methods": {"on_each_member's_sign": {"agree": 3, "disagree": 0}, "on_each_pair's_order": {"agree": 0, "disagree": 1, "too_close_to_tell": 2}}, "HSE06-D3(BJ) against r²SCAN+rVV10": {"on_each_member's_sign": {"agree": 3, "disagree": 0}, "on_each_pair's_order": {"agree": 1, "disagree": 0, "too_close_to_tell": 2}, "mean_difference": 0.0633, "mean_absolute_difference_as_percent_of_the_mean_size": 4.2, "mean_absolute_difference_in_changes_between_members_as_percent_of_their_mean_size": 50.0}, "rev-vdW-DF2 against r²SCAN+rVV10": {"on_each_member's_sign": {"agree": 3, "disagree": 0}, "on_each_pair's_order": {"agree": 1, "disagree": 1, "too_close_to_tell": 1}, "mean_difference": -0.177, "mean_absolute_difference_as_percent_of_the_mean_size": 11.8, "mean_absolute_difference_in_changes_between_members_as_percent_of_their_mean_size": 183.3}, "RPBE against r²SCAN+rVV10": {"on_each_member's_sign": {"agree": 3, "disagree": 0}, "on_each_pair's_order": {"agree": 0, "disagree": 1, "too_close_to_tell": 2}, "mean_difference": 0.607, "mean_absolute_difference_as_percent_of_the_mean_size": 40.6, "mean_absolute_difference_in_changes_between_members_as_percent_of_their_mean_size": 816.7}, "ωB97M-V on a cluster against r²SCAN+rVV10": {"on_each_member's_sign": {"agree": 2, "disagree": 0}, "on_each_pair's_order": {"agree": 1, "disagree": 0}, "mean_difference": 0.205, "mean_absolute_difference_as_percent_of_the_mean_size": 13.8, "mean_absolute_difference_in_changes_between_members_as_percent_of_their_mean_size": 16.7}}}, {"quantity": "the adsorption energy, in eV", "methods_and_checks": [{"for": ["0, (*GeCl)(*Si)₂SiCl, bond to *GeCl (a dimer bond)", "0, (*GeCl)(*Si)₂SiCl, bond to *Si (a back bond)", "1, (*Si)₂SiCl₂, bond to *Si (a back bond)"], "about": "Plane-wave PAW DFT on slabs in VASP 6.6.1, with no zero-point terms. A learned potential proposed the structures, r²SCAN+rVV10 converged them, and any other method is a single point on those. Where 17 saddles from the same search were set against experiments, mostly for small molecules on silicon and metals, r²SCAN+rVV10's energy from the gas was off by 0.38 eV on average (70% of their mean size), and too low in 16. Against seven measured activation energies of eliminations from silanes, halodisilanes and germanes in the gas, r²SCAN+rVV10 with zero-point terms was off by 0.18 eV on average (8%), and missed our mark on the changes between like reactions (0.28 eV off, or about 100% of their mean size). On those molecules ωB97M-V (7%) and CCSD(T) (5%) met our marks. The highest step of one atom's removal didn't predict the measured activation energies of eight whole etches of Si and SiO₂, and missed our mark. Three of those, all by halogens or their atoms, had a stage for which no path to a stable product was found, and the other five were off by 0.8 eV on average (about 80%). These checks, and any counts of repeated searches, are from calculations in our DFT code, another code. The quickest 26 of 28 steps that were searched afresh in both codes had the same sort of outcome, though in one a search found only a part of the path. Their r²SCAN+rVV10 barriers and other energies differed by a mean 0.018 eV (under 2%), and by at most 0.05 eV but for two reaction energies (0.13 and 0.28 eV), whose searches probably found different products. The other 2 weren't compared. RPBE has no dispersion term, so can put a state that dispersion binds, as it does a large adsorbed molecule, far too high. The methods' agreement is therefore also counted without it. A value “on a cluster” is a hybrid's on the slab, corrected to the named method on a cluster that is cut from it, and so isn't independent of that hybrid's."}, {"for": ["2, (*Si)SiCl₃, bond to *Si (a back bond)"], "about": "Plane-wave PAW DFT on slabs in VASP 6.6.1, with no zero-point terms. A learned potential proposed the structures, r²SCAN+rVV10 converged them, and any other method is a single point on those. Where 17 saddles from the same search were set against experiments, mostly for small molecules on silicon and metals, r²SCAN+rVV10's energy from the gas was off by 0.38 eV on average (70% of their mean size), and too low in 16. Against seven measured activation energies of eliminations from silanes, halodisilanes and germanes in the gas, r²SCAN+rVV10 with zero-point terms was off by 0.18 eV on average (8%), and missed our mark on the changes between like reactions (0.28 eV off, or about 100% of their mean size). On those molecules ωB97M-V (7%) and CCSD(T) (5%) met our marks. The highest step of one atom's removal didn't predict the measured activation energies of eight whole etches of Si and SiO₂, and missed our mark. Three of those, all by halogens or their atoms, had a stage for which no path to a stable product was found, and the other five were off by 0.8 eV on average (about 80%). These checks, and any counts of repeated searches, are from calculations in our DFT code, another code. The quickest 26 of 28 steps that were searched afresh in both codes had the same sort of outcome, though in one a search found only a part of the path. Their r²SCAN+rVV10 barriers and other energies differed by a mean 0.018 eV (under 2%), and by at most 0.05 eV but for two reaction energies (0.13 and 0.28 eV), whose searches probably found different products. The other 2 weren't compared. RPBE has no dispersion term, so can put a state that dispersion binds, as it does a large adsorbed molecule, far too high. The methods' agreement is therefore also counted without it."}]}, {"quantity": "the reaction energy, in eV", "methods_and_checks": [{"for": ["0, (*GeCl)(*Si)₂SiCl, bond to *GeCl (a dimer bond)", "0, (*GeCl)(*Si)₂SiCl, bond to *Si (a back bond)", "1, (*Si)₂SiCl₂, bond to *Si (a back bond)"], "about": "Plane-wave PAW DFT on slabs in VASP 6.6.1, with no zero-point terms. A learned potential proposed the structures, r²SCAN+rVV10 converged them, and any other method is a single point on those. Where 17 saddles from the same search were set against experiments, mostly for small molecules on silicon and metals, r²SCAN+rVV10's energy from the gas was off by 0.38 eV on average (70% of their mean size), and too low in 16. Against seven measured activation energies of eliminations from silanes, halodisilanes and germanes in the gas, r²SCAN+rVV10 with zero-point terms was off by 0.18 eV on average (8%), and missed our mark on the changes between like reactions (0.28 eV off, or about 100% of their mean size). On those molecules ωB97M-V (7%) and CCSD(T) (5%) met our marks. The highest step of one atom's removal didn't predict the measured activation energies of eight whole etches of Si and SiO₂, and missed our mark. Three of those, all by halogens or their atoms, had a stage for which no path to a stable product was found, and the other five were off by 0.8 eV on average (about 80%). These checks, and any counts of repeated searches, are from calculations in our DFT code, another code. The quickest 26 of 28 steps that were searched afresh in both codes had the same sort of outcome, though in one a search found only a part of the path. Their r²SCAN+rVV10 barriers and other energies differed by a mean 0.018 eV (under 2%), and by at most 0.05 eV but for two reaction energies (0.13 and 0.28 eV), whose searches probably found different products. The other 2 weren't compared. RPBE has no dispersion term, so can put a state that dispersion binds, as it does a large adsorbed molecule, far too high. The methods' agreement is therefore also counted without it. A value “on a cluster” is a hybrid's on the slab, corrected to the named method on a cluster that is cut from it, and so isn't independent of that hybrid's."}, {"for": ["2, (*Si)SiCl₃, bond to *Si (a back bond)"], "about": "Plane-wave PAW DFT on slabs in VASP 6.6.1, with no zero-point terms. A learned potential proposed the structures, r²SCAN+rVV10 converged them, and any other method is a single point on those. Where 17 saddles from the same search were set against experiments, mostly for small molecules on silicon and metals, r²SCAN+rVV10's energy from the gas was off by 0.38 eV on average (70% of their mean size), and too low in 16. Against seven measured activation energies of eliminations from silanes, halodisilanes and germanes in the gas, r²SCAN+rVV10 with zero-point terms was off by 0.18 eV on average (8%), and missed our mark on the changes between like reactions (0.28 eV off, or about 100% of their mean size). On those molecules ωB97M-V (7%) and CCSD(T) (5%) met our marks. The highest step of one atom's removal didn't predict the measured activation energies of eight whole etches of Si and SiO₂, and missed our mark. Three of those, all by halogens or their atoms, had a stage for which no path to a stable product was found, and the other five were off by 0.8 eV on average (about 80%). These checks, and any counts of repeated searches, are from calculations in our DFT code, another code. The quickest 26 of 28 steps that were searched afresh in both codes had the same sort of outcome, though in one a search found only a part of the path. Their r²SCAN+rVV10 barriers and other energies differed by a mean 0.018 eV (under 2%), and by at most 0.05 eV but for two reaction energies (0.13 and 0.28 eV), whose searches probably found different products. The other 2 weren't compared. RPBE has no dispersion term, so can put a state that dispersion binds, as it does a large adsorbed molecule, far too high. The methods' agreement is therefore also counted without it."}], "members": [{"member": "0, (*GeCl)(*Si)₂SiCl, bond to *GeCl (a dimer bond)", "note": "Its own record lists a doubt. It's to the lowest product found. The path's own is -0.11 eV in r²SCAN+rVV10. ", "r²SCAN+rVV10": -0.48, "HSE06-D3(BJ)": -0.46, "rev-vdW-DF2": -0.43, "RPBE": 0.51}, {"member": "0, (*GeCl)(*Si)₂SiCl, bond to *Si (a back bond)", "note": "Its own record lists a doubt.", "r²SCAN+rVV10": -0.08, "HSE06-D3(BJ)": 0.02, "rev-vdW-DF2": -0.08, "RPBE": 0.72, "ωB97M-V on a cluster": -0.11}, {"member": "1, (*Si)₂SiCl₂, bond to *Si (a back bond)", "note": "Its own record lists a doubt. Its layer is crowded, and the value includes that strain or its relief. It's to the lowest product found. This value counts from a form of the surface 0.37 eV below the prepared one in r²SCAN+rVV10. In that form Ge54's Cl and H have traded places, and the value includes their changing back. ", "r²SCAN+rVV10": -0.38, "HSE06-D3(BJ)": -0.24, "rev-vdW-DF2": -0.28, "RPBE": 0.36}, {"member": "2, (*Si)SiCl₃, bond to *Si (a back bond)", "note": "Its own record lists a doubt. Earlier steps left its group in a pit, and the value includes the relief of any strain there. Its layer is crowded, and the value includes that strain or its relief.", "r²SCAN+rVV10": -1.31, "HSE06-D3(BJ)": -1.01, "rev-vdW-DF2": -1.07, "RPBE": -2.49}], "agreement": {"margin": 0.03, "all methods but RPBE and ωB97M-V on a cluster": {"on_each_member's_sign": {"agree": 3, "disagree": 0, "too_close_to_tell": 1}, "on_each_pair's_order": {"agree": 6, "disagree": 0}}, "all methods": {"on_each_member's_sign": {"agree": 1, "disagree": 3}, "on_each_pair's_order": {"agree": 5, "disagree": 1}}, "HSE06-D3(BJ) against r²SCAN+rVV10": {"on_each_member's_sign": {"agree": 3, "disagree": 0, "too_close_to_tell": 1}, "on_each_pair's_order": {"agree": 6, "disagree": 0}, "mean_difference": 0.14, "mean_absolute_difference_as_percent_of_the_mean_size": 24.9, "mean_absolute_difference_in_changes_between_members_as_percent_of_their_mean_size": 23.2}, "rev-vdW-DF2 against r²SCAN+rVV10": {"on_each_member's_sign": {"agree": 4, "disagree": 0}, "on_each_pair's_order": {"agree": 6, "disagree": 0}, "mean_difference": 0.0975, "mean_absolute_difference_as_percent_of_the_mean_size": 17.3, "mean_absolute_difference_in_changes_between_members_as_percent_of_their_mean_size": 20.3}, "RPBE against r²SCAN+rVV10": {"on_each_member's_sign": {"agree": 1, "disagree": 3}, "on_each_pair's_order": {"agree": 5, "disagree": 1}, "mean_difference": 0.337, "mean_absolute_difference_as_percent_of_the_mean_size": 164.9, "mean_absolute_difference_in_changes_between_members_as_percent_of_their_mean_size": 173.4}}}]}